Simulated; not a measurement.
{"material": "C2/c Cu₆Sn₅(110) on I4/mmm MoSi₂(101)", "family": "joints between two conductors", "design": {"substrate": "MoSi2", "film": "Cu6Sn5", "fit": 1}, "method": "One abrupt interface between two stoichiometric slabs in vacuum, at 0 K, with the film strained to the substrate. Indices are on the axes of each space group's standard setting. Each crystal was relaxed beforehand in r²SCAN+rVV10 in VASP. The learned potential PET-MAD ranked its faces and endings, and with D3 chose the arrangement, and but for magnetic metals and some other magnets set the film's thinning and inner displacements and each slab's far face, which DFT holds as they are. r²SCAN+rVV10 in our DFT code (PAW, 480 eV, dipole correction) relaxed up to 6 Å on each side of the interface, and the same atoms of each slab alone, for up to three pairs of endings. The values are those of the pair with the highest work of separation less the cost of its two cuts, which is the potential's less what the bare slabs gain in DFT.", "check_against_measurements": {"summary": "The works were compared with published values for 30 pairs. The 6 pairs of solid elements, whose values rest on estimated surface energies, were 0.27 J/m² off (root mean square), but the 24 of a metal on a carbide, nitride or boride, mostly measured as liquid drops and then raised by 28% (the median by which the solid metals' calculated surface energies exceed their liquids' measured surface tensions), were 1.3 J/m² too high on average, and their differences hardly beat predicting none (1.15 against 1.26 J/m²). The work functions of 41 faces, nearly all of elements, were 0.31 eV off, and 0.11 eV too low on average. Works between other compounds, and the distance, are unchecked. About a fifth of the library was added after this comparison: most of its magnets, ordered alloys and semimetals, every crystal of over 24 atoms, and those with Pr, Nd or a noble gas.", "properties": {"work of separation": {"bar": "missed, with an error in a change of 1.18 J/m², against a bar of 0.45 and 1.44 for predicting no change", "least_change_taken_as_resolved": "1.45 J/m²"}, "contact potential": {"bar": "missed, with an error in a change of 0.41 eV, against a bar of 0.30 and 0.82 for predicting no change", "least_change_taken_as_resolved": "0.45 eV"}}}, "warnings": ["Nothing tests how far the two crystals would react in time, or whether this interface could be grown. Other faces, endings or oxygen contents can give very different values."], "caution": "Some of these results are doubtful; see the notes after them.", "substrate": {"formula": "MoSi2", "space_group": "I4/mmm", "lattice_lengths_A": [3.198, 3.198, 7.817], "face": "(101)", "cells_in_the_ending": 1, "outer_planes_before_relaxing": "Si, Mo at 1.0 Å, Si at 2.0 Å, Si at 3.0 Å", "on_the_relaxed_bare_face": "each element's outermost atom lies at a depth of 0.0 Å for Si and 0.9 Å for Mo", "bare_work_function_eV": 5.12}, "film": {"formula": "Cu6Sn5", "space_group": "C2/c", "lattice_lengths_A": [10.944, 7.237, 9.824], "face": "(110)", "cells_in_the_ending": 1, "outer_planes_before_relaxing": "Cu₂, Sn at 0.3 Å, Cu₂Sn₂ at 1.3 Å, Cu at 1.6 Å", "on_the_relaxed_bare_face": "each element's outermost atom lies at a depth of 0.0 Å for Sn and 0.5 Å for Cu", "note": "The lattice lengths are the unstrained crystal's, and the bare levels the strained film's.", "bare_work_function_eV": 4.51}, "fit": "2 cells of Cu₆Sn₅(110) on 9 of MoSi₂(101), with [001] along [010], in 121.5 Å² and 196 atoms; the film is strained by −2.3% and −2.7% in the plane and +2.5% along its normal", "values": {"work_of_separation_J_per_m2": 2.18, "shortest_distance_across_A": 2.19, "contact_potential_eV": -0.61}, "standard_errors": {"work_of_separation_J_per_m2": 0.02, "contact_potential_eV": 0.03, "shortest_distance_across_A": 0.07}, "definitions": {"work_of_separation_J_per_m2": "The energy to part the interface into two relaxed slabs, with the film still strained.", "shortest_distance_across_A": "The shortest distance between an atom of the substrate and one of the film.", "contact_potential_eV": "The film's work function less the substrate's, on the bare faces that join.", "standard_errors": "Rough allowances for tied endings, a field in a slab, charge in r²SCAN's bands or a semimetal's gap on the k-mesh. They aren't statistical, and leave out the method's own error."}, "search": ["the learned potential PET-MAD, with D3's dispersion, relaxed 48 placings of 3 pairs of endings, and has a work of separation of 2.46 J/m² for this one", "MoSi₂ ends, before relaxing and in one cell of its face, in Si, Mo at 1.0 Å, Si at 2.0 Å, Si at 3.0 Å", "Cu₆Sn₅ ends, before relaxing and in one cell of its face, in Cu₂, Sn at 0.3 Å, Cu₂Sn₂ at 1.3 Å, Cu at 1.6 Å"], "other_endings": ["in the same DFT with Cu₆Sn₅ ending in CuSn, Cu₂Sn₂ at 1.0 Å, Cu at 1.3 Å, Sn at 1.9 Å (the cut goes through a plane of Cu₂Sn, and leaves it partly filled, with CuSn), which ranks 0.03 J/m² behind: contact potential −0.67 eV and work of separation 2.14 J/m², with a bare work function of 4.45 eV for Cu₆Sn₅ and Cu–Si nearest across (its joined cell's furthest atom, of Cu, moved 1.64 Å; less sure, for a rearranged joined cell)", "in the same DFT with Cu₆Sn₅ ending in Sn, CuSn at 0.7 Å, CuSn at 1.1 Å, Cu₂Sn₂ at 2.1 Å, which ranks 0.40 J/m² behind: contact potential −0.66 eV and work of separation 1.78 J/m², with a bare work function of 4.45 eV for Cu₆Sn₅ and Cu–Si nearest across (its joined cell's furthest atom, of Sn, moved 1.31 Å; less sure, for a rearranged joined cell and the start of a reaction or of mixing)", "another pair of endings ties with the first, in this ranking or in the potential's alone, so its values could have come first"], "bonding": "shortest distance across 2.19 Å (Cu–Si, the film's atom first); contacts within 1.17 times their covalent radii and 0.7 Å of both atoms' shortest: Cu–Si 14.0 per nm² at 2.19–2.76 Å, Sn–Si 4.1 per nm² at 2.66–2.78 Å, Cu–Mo 7.4 per nm² at 2.72–3.02 Å, Sn–Mo 4.1 per nm² at 2.81–3.19 Å", "structure": {"cell_A": [[-9.594, 0.0, 0.0], [1.599, -12.669, 0.0], [0.0, 0.0, 38.4]], "symbols": "Si Mo Si Si Mo Si Si Mo Si Si Mo Si Si Mo Si Si Mo Si Si Mo Si Si Mo Si Si Mo Si Si Mo Si Si Mo Si Si Mo Si Si Mo Si Si Mo Si Si Mo Si Si Mo Si Si Mo Si Si Mo Si Si Mo Si Si Mo Si Si Mo Si Si Mo Si Si Mo Si Si Mo Si Si Mo Si Si Mo Si Si Mo Si Si Mo Si Si Mo Si Si Mo Si Si Mo Si Si Mo Si Si Mo Si Si Mo Si Si Mo Si Si Mo Si Sn Sn Cu Cu Sn Sn Sn Cu Cu Cu Sn Cu Cu Sn Cu Cu Cu Sn Sn Sn Cu Cu Sn Sn Cu Cu Sn Sn Sn Cu Cu Cu Sn Cu Cu Sn Cu Cu Cu Sn Sn Sn Cu Cu Sn Sn Cu Cu Sn Sn Sn Cu Cu Cu Sn Cu Cu Sn Cu Cu Cu Sn Sn Sn Cu Cu Sn Sn Cu Cu Sn Sn Sn Cu Cu Cu Sn Cu Cu Sn Cu Cu Cu Sn Sn Sn Cu Cu", "substrate_atoms": 108, "positions_from_the_learned_potential_A": [[-6.4, -1.15, 7.42], [-6.39, -3.58, 8.31], [-4.8, -1.81, 9.22], [-4.8, -4.22, 10.19], [-6.4, -2.43, 11.21], [-4.8, -0.62, 12.18], [-4.8, -3.02, 13.17], [-6.4, -1.22, 14.14], [-6.4, -3.64, 15.19], [-4.85, -1.8, 16.12], [-8.02, -4.23, 17.11], [-6.42, -2.48, 18.08], [-3.2, -9.59, 7.42], [-3.2, -12.03, 8.31], [-1.6, -10.26, 9.22], [-1.6, -12.66, 10.19], [-3.2, -10.87, 11.21], [-1.6, -9.07, 12.18], [-1.6, -11.46, 13.16], [-3.2, -9.65, 14.13], [-3.22, -12.08, 15.13], [-1.61, -10.23, 16.09], [-6.4, -0.01, 17.04], [-3.21, -10.89, 17.96], [-4.8, -5.37, 7.42], [-4.8, -7.8, 8.31], [-3.2, -6.04, 9.22], [-3.2, -8.44, 10.19], [-4.8, -6.65, 11.21], [-3.2, -4.85, 12.18], [-3.2, -7.23, 13.16], [-4.8, -5.44, 14.14], [-4.79, -7.85, 15.14], [-3.2, -6.01, 16.12], [-6.39, -8.47, 17.02], [-4.82, -6.72, 17.94], [-3.2, -1.15, 7.42], [-3.2, -3.58, 8.31], [-1.6, -1.81, 9.22], [-1.6, -4.22, 10.19], [-3.2, -2.43, 11.21], [-1.6, -0.62, 12.18], [-1.6, -3.01, 13.16], [-3.2, -1.21, 14.13], [-3.21, -3.63, 15.16], [-1.58, -1.77, 16.08], [-4.8, -4.23, 17.06], [-3.18, -2.44, 17.84], [0.0, -9.59, 7.42], [0.0, -12.03, 8.31], [-7.99, -10.26, 9.22], [-7.99, -12.66, 10.19], [-0.0, -10.87, 11.21], [-7.99, -9.07, 12.18], [-7.99, -11.46, 13.16], [-0.0, -9.65, 14.12], [0.01, -12.07, 15.12], [-8.0, -10.25, 16.09], [-1.62, -12.66, 16.97], [-0.07, -10.93, 17.9], [-1.6, -5.37, 7.42], [-1.6, -7.8, 8.31], [0.0, -6.04, 9.22], [0.0, -8.44, 10.19], [-1.6, -6.65, 11.21], [0.0, -4.85, 12.18], [0.0, -7.23, 13.16], [-1.6, -5.43, 14.14], [-1.61, -7.85, 15.13], [0.01, -6.01, 16.09], [-3.2, -8.44, 17.05], [-1.53, -6.67, 17.91], [0.0, -1.15, 7.42], [0.0, -3.58, 8.31], [-7.99, -1.81, 9.22], [-7.99, -4.22, 10.19], [-0.0, -2.43, 11.21], [-7.99, -0.62, 12.18], [-7.99, -3.01, 13.17], [0.01, -1.21, 14.14], [0.02, -3.62, 15.16], [-7.97, -1.79, 16.15], [-1.58, -4.23, 17.06], [-0.03, -2.32, 17.94], [-6.4, -9.59, 7.42], [-6.39, -12.03, 8.31], [-4.8, -10.26, 9.22], [-4.8, -12.66, 10.19], [-6.4, -10.87, 11.21], [-4.8, -9.07, 12.18], [-4.8, -11.46, 13.16], [-6.4, -9.66, 14.13], [-6.39, -12.09, 15.15], [-4.79, -10.24, 16.07], [1.6, -12.64, 17.05], [-6.33, -10.89, 17.95], [-7.99, -5.37, 7.42], [-7.99, -7.8, 8.31], [-6.39, -6.04, 9.22], [-6.4, -8.44, 10.19], [-8.0, -6.65, 11.21], [-6.4, -4.85, 12.18], [-6.4, -7.23, 13.16], [-7.99, -5.43, 14.15], [-8.01, -7.86, 15.13], [-6.4, -6.01, 16.12], [-0.01, -8.46, 17.02], [-8.03, -6.78, 17.92], [-7.3, -0.89, 30.98], [-7.58, -3.99, 30.53], [-4.93, -0.25, 30.09], [-9.58, -0.01, 29.97], [-1.3, -2.42, 30.15], [-1.76, -5.98, 29.3], [-4.84, -4.3, 29.17], [-3.64, -1.99, 28.87], [-8.54, -1.99, 28.83], [0.06, -4.28, 28.71], [-6.13, -1.22, 28.07], [-2.32, -3.74, 27.8], [-7.14, -3.71, 27.71], [-7.34, -12.5, 27.36], [-4.71, -3.09, 26.77], [-5.71, -5.4, 26.6], [-0.96, -5.37, 26.54], [0.08, -2.9, 26.5], [-2.75, -1.43, 26.37], [-3.33, -4.94, 25.47], [-5.33, -0.96, 25.46], [-0.52, -0.74, 25.15], [-6.67, -3.34, 25.02], [-7.57, -0.17, 24.37], [-4.13, -2.67, 24.16], [-8.9, -2.52, 23.89], [-0.49, -4.88, 23.84], [-1.87, -2.06, 22.98], [-4.83, -0.46, 22.65], [-2.85, -4.44, 22.86], [-7.65, -4.44, 22.83], [0.03, -0.4, 22.58], [-5.29, -3.66, 21.96], [-0.62, -12.42, 21.62], [-5.68, -12.57, 21.73], [-8.3, -2.39, 21.26], [-5.04, -5.43, 19.84], [-6.18, -1.38, 20.17], [-1.12, -1.67, 20.31], [-7.86, -5.3, 20.12], [-2.55, -4.52, 19.83], [-3.69, -0.54, 19.68], [-4.65, -3.07, 19.55], [-0.15, -3.83, 19.55], [-6.5, -7.23, 30.98], [-6.78, -10.33, 30.53], [-4.13, -6.59, 30.09], [-8.78, -6.34, 29.97], [-0.5, -8.76, 30.15], [-0.96, -12.31, 29.3], [-4.04, -10.63, 29.17], [-2.84, -8.33, 28.87], [-7.75, -8.32, 28.83], [0.86, -10.61, 28.71], [-5.34, -7.55, 28.07], [-1.52, -10.08, 27.8], [-6.34, -10.04, 27.71], [-8.14, -6.16, 27.36], [-3.91, -9.43, 26.77], [-4.91, -11.73, 26.6], [-0.17, -11.7, 26.54], [0.88, -9.24, 26.5], [-1.95, -7.77, 26.37], [-2.53, -11.28, 25.47], [-4.53, -7.29, 25.46], [0.28, -7.08, 25.15], [-5.87, -9.67, 25.02], [-6.8, -6.5, 24.37], [-3.41, -9.06, 24.11], [-8.12, -8.87, 23.95], [0.26, -11.22, 23.89], [-1.06, -8.31, 23.16], [-3.92, -6.82, 22.74], [-2.08, -10.74, 22.82], [-6.85, -10.8, 22.91], [-8.73, -6.71, 22.42], [-4.48, -10.13, 21.76], [-1.42, -6.14, 21.56], [-6.26, -6.3, 21.82], [-7.39, -8.8, 21.46], [-4.74, -11.72, 19.62], [-6.37, -7.46, 19.57], [-0.02, -7.42, 19.78], [-7.76, -12.04, 20.05], [-0.75, -10.02, 20.39], [-2.85, -7.84, 19.97], [-4.79, -9.35, 19.14], [-8.02, -9.39, 19.05]], "relaxed_positions_A": [[-6.4, -1.15, 7.42], [-6.39, -3.58, 8.31], [-4.8, -1.81, 9.22], [-4.8, -4.22, 10.19], [-6.4, -2.43, 11.21], [-4.8, -0.62, 12.18], [-4.8, -3.03, 13.17], [-6.4, -1.24, 14.14], [-6.39, -3.66, 15.19], [-4.83, -1.85, 16.13], [-8.02, -4.27, 17.13], [-6.41, -2.53, 18.09], [-3.2, -9.59, 7.42], [-3.2, -12.03, 8.31], [-1.6, -10.26, 9.22], [-1.6, -12.66, 10.19], [-3.2, -10.87, 11.21], [-1.6, -9.07, 12.18], [-1.6, -11.48, 13.15], [-3.2, -9.68, 14.12], [-3.2, -12.11, 15.13], [-1.62, -10.28, 16.09], [-6.39, -0.06, 17.03], [-3.22, -10.95, 17.95], [-4.8, -5.37, 7.42], [-4.8, -7.8, 8.31], [-3.2, -6.04, 9.22], [-3.2, -8.44, 10.19], [-4.8, -6.65, 11.21], [-3.2, -4.85, 12.18], [-3.2, -7.25, 13.16], [-4.8, -5.46, 14.15], [-4.79, -7.88, 15.14], [-3.2, -6.06, 16.12], [-6.39, -8.53, 17.06], [-4.81, -6.78, 17.95], [-3.2, -1.15, 7.42], [-3.2, -3.58, 8.31], [-1.6, -1.81, 9.22], [-1.6, -4.22, 10.19], [-3.2, -2.43, 11.21], [-1.6, -0.62, 12.18], [-1.6, -3.03, 13.16], [-3.2, -1.24, 14.13], [-3.2, -3.66, 15.16], [-1.6, -1.82, 16.09], [-4.79, -4.29, 17.08], [-3.17, -2.49, 17.87], [0.0, -9.59, 7.42], [0.0, -12.03, 8.31], [-7.99, -10.26, 9.22], [-7.99, -12.66, 10.19], [-0.0, -10.87, 11.21], [-7.99, -9.07, 12.18], [-7.99, -11.48, 13.16], [0.0, -9.68, 14.12], [0.01, -12.09, 15.13], [-7.99, -10.3, 16.1], [-1.61, -12.71, 16.99], [-0.07, -10.95, 17.9], [-1.6, -5.37, 7.42], [-1.6, -7.8, 8.31], [0.0, -6.04, 9.22], [0.0, -8.44, 10.19], [-1.6, -6.65, 11.21], [0.0, -4.85, 12.18], [0.0, -7.25, 13.16], [-1.59, -5.45, 14.15], [-1.6, -7.87, 15.13], [0.02, -6.05, 16.11], [-3.2, -8.49, 17.04], [-1.53, -6.73, 17.91], [0.0, -1.15, 7.42], [0.0, -3.58, 8.31], [-7.99, -1.81, 9.22], [-7.99, -4.22, 10.19], [-0.0, -2.43, 11.21], [-7.99, -0.62, 12.18], [-7.99, -3.03, 13.17], [0.01, -1.23, 14.15], [0.02, -3.65, 15.17], [-7.96, -1.84, 16.15], [-1.58, -4.28, 17.08], [-0.02, -2.38, 17.9], [-6.4, -9.59, 7.42], [-6.39, -12.03, 8.31], [-4.8, -10.26, 9.22], [-4.8, -12.66, 10.19], [-6.4, -10.87, 11.21], [-4.8, -9.07, 12.18], [-4.8, -11.48, 13.15], [-6.4, -9.68, 14.13], [-6.39, -12.11, 15.15], [-4.78, -10.3, 16.07], [1.58, -12.7, 17.06], [-6.32, -10.94, 17.96], [-7.99, -5.37, 7.42], [-7.99, -7.8, 8.31], [-6.39, -6.04, 9.22], [-6.4, -8.44, 10.19], [-8.0, -6.65, 11.21], [-6.4, -4.85, 12.18], [-6.39, -7.25, 13.16], [-7.99, -5.45, 14.16], [-8.0, -7.89, 15.14], [-6.4, -6.05, 16.14], [-0.0, -8.51, 17.02], [-8.03, -6.85, 17.94], [-7.34, -0.9, 31.0], [-7.62, -4.01, 30.55], [-4.97, -0.27, 30.11], [-9.62, -0.02, 29.99], [-1.34, -2.44, 30.17], [-1.8, -5.99, 29.32], [-4.88, -4.31, 29.19], [-3.67, -2.0, 28.89], [-8.58, -2.0, 28.85], [0.03, -4.29, 28.73], [-6.17, -1.23, 28.09], [-2.35, -3.75, 27.82], [-7.17, -3.72, 27.73], [-7.37, -12.51, 27.38], [-4.75, -3.11, 26.79], [-5.75, -5.41, 26.62], [-1.0, -5.38, 26.56], [0.04, -2.92, 26.52], [-2.79, -1.44, 26.39], [-3.36, -4.96, 25.49], [-5.36, -0.97, 25.48], [-0.55, -0.76, 25.17], [-6.7, -3.35, 25.04], [-7.61, -0.18, 24.41], [-4.14, -2.68, 24.17], [-8.92, -2.53, 23.9], [-0.5, -4.9, 23.87], [-1.87, -2.09, 22.96], [-4.82, -0.48, 22.68], [-2.87, -4.47, 22.88], [-7.67, -4.44, 22.85], [0.02, -0.4, 22.63], [-5.31, -3.66, 21.98], [-0.64, -12.45, 21.65], [-5.67, -12.6, 21.76], [-8.31, -2.4, 21.27], [-5.03, -5.45, 19.84], [-6.15, -1.44, 20.23], [-1.06, -1.55, 20.16], [-7.92, -5.34, 20.14], [-2.52, -4.59, 19.84], [-3.71, -0.57, 19.71], [-4.62, -3.12, 19.58], [-0.15, -3.77, 19.58], [-6.54, -7.24, 31.0], [-6.82, -10.34, 30.55], [-4.17, -6.6, 30.11], [-8.82, -6.36, 29.99], [-0.54, -8.77, 30.17], [-1.0, -12.33, 29.32], [-4.08, -10.65, 29.19], [-2.87, -8.34, 28.89], [-7.78, -8.34, 28.85], [0.83, -10.63, 28.73], [-5.37, -7.57, 28.09], [-1.55, -10.09, 27.82], [-6.37, -10.06, 27.73], [-8.17, -6.18, 27.38], [-3.95, -9.44, 26.79], [-4.95, -11.75, 26.62], [-0.2, -11.72, 26.56], [0.84, -9.25, 26.52], [-1.99, -7.78, 26.39], [-2.56, -11.29, 25.49], [-4.56, -7.3, 25.48], [0.25, -7.09, 25.17], [-5.9, -9.69, 25.04], [-6.84, -6.52, 24.4], [-3.43, -9.07, 24.14], [-8.15, -8.88, 23.97], [0.25, -11.24, 23.92], [-1.07, -8.33, 23.21], [-3.96, -6.86, 22.77], [-2.08, -10.75, 22.87], [-6.85, -10.81, 22.93], [-8.76, -6.71, 22.42], [-4.47, -10.15, 21.81], [-1.49, -6.2, 21.62], [-6.27, -6.3, 21.82], [-7.42, -8.81, 21.5], [-4.73, -11.78, 19.64], [-6.32, -7.52, 19.62], [-0.05, -7.44, 19.85], [-7.73, -11.96, 20.13], [-0.77, -10.07, 20.44], [-2.82, -7.92, 19.98], [-4.76, -9.41, 19.15], [-8.05, -9.36, 19.09]], "largest_force_eV_per_A": 0.031}, "notes_on_the_results": {"warnings": ["The joined cell has rearranged, moving an atom of Cu in Cu₆Sn₅ by 1.9 Å, and another search could end elsewhere.", "Alone, the slab of Cu₆Sn₅ has rearranged, moving an atom of Cu by 2.9 Å. Its bare levels are that slab's, and the work is measured against it."]}, "run_times": ["structure search with the learned potential PET-MAD and D3 (196 atoms): 975 s on 16 vCPUs (AMD EPYC).", "r²SCAN+rVV10 relaxation of a slab in our DFT code, 7 runs (88 to 196 atoms): 79 to 923 s each on 16 vCPUs (AMD EPYC, Intel Xeon).", "r²SCAN+rVV10 single point of a slab in our DFT code, 3 runs (196 atoms): 387 to 581 s each on 60 vCPUs (AMD EPYC, Intel Xeon).", "r²SCAN+rVV10 single point of a slab in our DFT code, 4 runs (88 to 108 atoms): 141 to 312 s each on 16 vCPUs (AMD EPYC)."]}